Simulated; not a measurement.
{"formula": "Fe5Rh2Pt", "space_group": "I4/mmm", "property": "magnetic moments under pressure", "method": {"name": "r²SCAN, from cells of slightly less and more volume with the shape and atoms relaxed, at 0 K", "program": "dft", "known_error": "In our tests of r²SCAN on three strongly magnetic metals, the net moment's fall with pressure was within 12% of the measured one in two of them, but three times too small in YFe₂, and in 29 crystals whose d ln m/d ln V was 1 or more, another meta-GGA found no magnetic order in half, and typically differed by a factor of two in the rest."}, "notes": ["The values leave out spin–orbit coupling.", "The remaining notes are on the crystal's structure and ground state.", "r²SCAN puts the magnetic metals Cr, Fe and Co too low in energy beside many of their compounds, so one that has been made can seem unstable, most of all where that element is among its competing phases.", "The magnetic orders were compared without spin–orbit coupling, which is strong on Rh, and can change which is lowest.", "r²SCAN can give a metal moments that are too large, or that the real one lacks, and can choose the wrong order."], "caution": "The crystal's structure or ground state is in some doubt; see the notes after the results.", "values": {"log_moment_slope_with_log_volume": 0.39, "hydrostatic_bulk_modulus_GPa": 200}, "structure": {"cell": {"a": 4.215, "c": 11.907}, "sites": [["Fe", "2a", 0, 0, 0], ["Fe", "8g", 0, 0.5, 0.1243], ["Rh", "4e", 0, 0, 0.2501], ["Pt", "2b", 0, 0, 0.5]], "relaxed_in": "r²SCAN", "starting_structure": "a calculated one from the Alexandria database"}, "ground_state": {"method": "r²SCAN", "program": "dft", "energy_above_hull_meV_per_atom": 32, "magnetic_order": "ferromagnetic"}, "notes_on_the_results": {"notes": ["With 2% less and more volume (steps of 0.02 in ln V), and the shape and atoms relaxed, in the same magnetic order, the pressure changes by +4.21 and −3.81 GPa, which is a bulk modulus of 200 GPa. Each 1% of volume changes a by 0.32% and c by 0.35%.", "The integral of the spin density's size, which is 2.44 μB per atom, changes by −0.78% when squeezed and by +0.78% when stretched, so d ln m/d ln V is 0.39. The net moment changes by −0.110 and +0.113 μB per formula unit.", "The remaining notes are on the crystal's structure and ground state.", "The crystal's relaxation moved far from the starting structure."]}, "run_times": {"this_property": ["r²SCAN relaxation in a fixed cell, 5 runs (8 atoms, 864 k-points, spin-polarised): from 12 s (1 step) to 28 s (3 steps) on 16 vCPUs, summing to 88 s."]}}